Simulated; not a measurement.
{"formula": "Pt3ScO6", "space_group": "Cmmm", "property": "relaxed structure and formation energy", "method": {"name": "r²SCAN", "program": "dft", "known_error": "On oxides and halides in our tests, it missed measured formation enthalpies by 0.07 eV per atom and volumes by 1% on average. Its competing phases and elements may have used any of our builds. Put on one zero, their energies agreed within 0.13 meV per atom in nine of ten, but about one magnetic run in fifty ended in another state."}, "notes": ["A learned potential took the relaxation's first steps, and DFT finished it. No distortion of lower symmetry was looked for, except any that an order of spins or orbitals brings, so the crystal may be unstable against one.", "The values with spin–orbit coupling rest on a further run, with no atom moved. All the others leave it out.", "The hull is built from a list of measured and predicted phases of these elements, in the same method. Most of those were relaxed by a learned potential and then loosely by DFT, which in a few left the potential's cell as it was.", "In our tests the cohesive energies of 22 transition metals missed by 0.4 eV per atom on average, and a compound carries its elements' errors in proportion.", "The states at the Fermi level are averaged over about 0.1 eV.", "A label such as Pt1 counts that element's sites, in the structure's order.", "The formation energy is relative to fcc Pt, hcp Sc (ferromagnetic in r²SCAN, unlike the real metal; the moments lower that metal by about 40 meV per Sc atom) and O₂ molecules.", "Our list of phases has no other structure of this formula, so none was compared."], "structure": {"cell": {"a": 6.91, "b": 9.861, "c": 3.42}, "sites": [["Pt", "2a", 0, 0, 0], ["Pt", "4f", 0.25, 0.25, 0.5], ["Sc", "2b", 0.5, 0, 0], ["O", "4j", 0, 0.3581, 0.5], ["O", "8p", 0.2198, 0.1285, 0]], "relaxed_in": "r²SCAN", "before_relaxation": {"source": "a calculated one from the Alexandria database", "space_group": "Cmmm", "cell": {"a": 6.984, "b": 9.977, "c": 3.461}, "sites": [["Pt", "2a", 0, 0, 0], ["Pt", "4f", 0.25, 0.25, 0.5], ["Sc", "2b", 0.5, 0, 0], ["O", "4j", 0, 0.3589, 0.5], ["O", "8p", 0.22, 0.128, 0]]}}, "values": {"formation_energy_eV_per_atom": -1.327, "energy_above_hull_meV_per_atom": 108, "cohesive_energy_eV_per_atom": 5.14, "band_gap_eV": 0.0, "states_at_fermi_level_per_eV_per_atom": 0.26, "unenhanced_sommerfeld_coefficient_mJ_per_K2_per_mol_of_atoms": 0.61, "density_g_per_cm3": 10.35, "volume_Å3_per_atom": 11.65, "magnetic_order": "none", "formation_energy_with_spin_orbit_eV_per_atom": -1.334, "band_gap_with_spin_orbit_eV": 0.0, "states_at_fermi_level_with_spin_orbit_per_eV_per_atom": 0.27, "dimensions_of_bonding": 3, "is_polar": false, "nearest_neighbours_Å": {"Pt–O": 1.98, "Sc–O": 2.21}, "neighbours": {"Pt1": "4 O at 1.98 Å [PtO₄ square, angles 80 to 100°]", "Pt2": "6 O (2 at 2.03 and 4 at 2.10 Å)", "Sc": "8 O (4 at 2.21 and 4 at 2.31 Å) [ScO₈ cube]", "O1": "2 Pt at 2.03 Å and 2 Sc at 2.21 Å", "O2": "3 Pt (1 at 1.98 and 2 at 2.10 Å) and 1 Sc at 2.31 Å"}, "shortest_distances_of_other_pairs_Å": {"Pt–Pt": 3.42, "Sc–Sc": 3.42, "Pt–Sc": 3.45}, "lowest_mixture_of_other_formulas": [{"formula": "Pt2Sc2O7", "space_group": "Fd-3m", "share_of_atoms": 0.55, "formation_energy_eV_per_atom": -2.151, "structure_is_from": "the Materials Project"}, {"formula": "Pt3O4", "space_group": "Pm-3n", "share_of_atoms": 0.438, "formation_energy_eV_per_atom": -0.575, "structure_is_from": "the Materials Project"}, {"formula": "Pt", "share_of_atoms": 0.013}], "energy_above_that_mixture_meV_per_atom": 108}, "notes_on_the_results": {"notes": ["Through its 4 O, Pt1 shares edges with 2 Sc, and corners with 8 Pt (Pt–O–Pt 116°). Through its 6 O, Pt2 shares edges with 2 Pt and 4 Sc, and corners with 6 Pt (Pt–O–Pt 116 to 117°). Through its 8 O, Sc shares edges with 10 Pt and 2 Sc.", "No lower state came from starting with parallel or opposed spins. The first, coarse run had moments, which died in the relaxation."]}, "run_times": {"relaxation_and_ground_state": ["The learned potential PET-MAD, first guess at the structure, which DFT may not use (10 atoms): 12 s on 4 vCPUs (AMD EPYC).", "r²SCAN single point, 11 runs (10 atoms): from 9 s (250 k-points, light settings) to 33 s (240 k-points, spin-polarised, light settings) on 4 vCPUs (Intel Xeon), summing to 3.5 min.", "r²SCAN single point, 7 runs (20 atoms, spin-polarised, light settings): from 12 s to 24 s (both of those: 5×5×5 k-mesh) on 16 vCPUs (Intel Xeon), summing to 1.8 min.", "r²SCAN relaxation, 2 runs (10 atoms, 324 k-points, spin-polarised, 8 steps): 23 to 26 s each on 16 vCPUs (Intel Xeon).", "r²SCAN single point with band energies (10 atoms, 384 k-points, bands at 328 k-points): 9 s on 16 vCPUs (Intel Xeon).", "r²SCAN single point with density of states (10 atoms, 150 k-points, 1,200-point k-mesh for the density of states): 12 s on 16 vCPUs (Intel Xeon).", "r²SCAN+SOC single point with density of states (10 atoms, 150 k-points, 1,200-point k-mesh for the density of states): 21 s on 16 vCPUs (Intel Xeon).", "Together these used 68 vCPU-minutes."]}}